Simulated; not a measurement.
{"formula": "YRhF6", "space_group": "R-3", "property": "band gap", "method": {"name": "HSE06, without phonons or spin–orbit coupling, but for the values that name the coupling", "program": "dft"}, "notes": ["If this gap lies between the filled and the empty d levels of Rh, excitations within that shell can absorb light far below it.", "The change that spin–orbit coupling makes to the gap is from HSE06 made self-consistent with it.", "Coordinates of k are in the reciprocal axes of the conventional cell."], "structure": {"cell": {"a": 5.273, "c": 14.603}, "sites": [["Y", "3a", 0, 0, 0], ["Rh", "3b", 0, 0, 0.5], ["F", "18f", 0.0213, 0.374, 0.2464]], "relaxed_in": "r²SCAN", "starting_structure": "a calculated one from the Alexandria database"}, "values": {"band_gap_eV": 4.49, "gap_type": "indirect, but nearly direct", "valence_top_at": "zone-boundary point k = (0, 0, 1.5)", "conduction_bottom_at": "zone-boundary point k = (0, 0.5, 1)", "least_direct_gap_eV": 4.5, "least_direct_gap_at": "zone-boundary point k = (0, 0.5, 1)", "band_gap_with_spin_orbit_eV": 4.36, "gap_type_with_spin_orbit": "indirect", "least_direct_gap_with_spin_orbit_eV": 4.43}, "ground_state": {"method": "r²SCAN", "program": "dft", "energy_above_hull_meV_per_atom": 67, "band_gap_eV": 2.58, "magnetic_order": "none"}, "notes_on_the_results": {"on_the_method": {"known_error": "In our tests on 13 compounds of Ru, Rh or Os without moments, to which it gave under 2.3 eV, HSE06's gap was always wider than the measured one, by 0.35 eV on average."}}, "run_times": {"this_property": ["HSE06 single point with band energies (8 atoms, 98 k-points, bands at 3 k-points): 17 s on 16 vCPUs (AMD EPYC).", "r²SCAN+SOC single point with band energies (8 atoms, 4×4×4 k-mesh, with a search for the band edges over many further k-points): 6 s on 16 vCPUs (AMD EPYC).", "HSE06+SOC single point with band energies (8 atoms, 98 k-points, bands at 1 k-point): 1.7 min on 16 vCPUs (AMD EPYC).", "Together these used 33 vCPU-minutes."]}}